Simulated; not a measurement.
{"formula": "C9H17NO2", "space_group": "P-1", "property": "band gap", "method": {"name": "HSE06, without phonons or spin–orbit coupling, but for the values that name the coupling", "program": "dft", "known_error": "In our tests on crystals of molecules or rare-gas atoms, HSE06's gap was 2 to 4.6 eV narrower than our G₀W₀'s and 3.8 narrower than one measured band gap, though 0.3 above one edge of absorption."}, "notes": ["HSE06's band edges were sought on its k-mesh, at points where the ground state's bands lie at or near their edges, and where its own levels pointed to a narrower gap. So a place that symmetry doesn't fix is usually taken from those bands, and is only rough.", "Coordinates of k are in the reciprocal axes of the conventional cell."], "structure": {"cell": {"a": 6.587, "b": 7.08, "c": 10.818, "alpha": 79.96, "beta": 73.98, "gamma": 71.24}, "sites": [["C", "2i", 0.0279, 0.1439, 0.3033], ["C", "2i", 0.0909, 0.7419, 0.5762], ["C", "2i", 0.115, 0.9464, 0.7451], ["C", "2i", 0.1646, 0.5133, 0.6014], ["C", "2i", 0.2778, 0.4577, 0.8183], ["C", "2i", 0.3428, 0.8111, 0.7571], ["C", "2i", 0.3468, 0.4181, 0.6746], ["C", "2i", 0.356, 0.6217, 0.8503], ["C", "2i", 0.3718, 0.2668, 0.8974], ["H", "2i", -0.0198, 0.7788, 0.5109], ["H", "2i", 0.0238, 1.0072, 0.8374], ["H", "2i", 0.0196, 0.4633, 0.6539], ["H", "2i", 0.1006, 0.2419, 0.2263], ["H", "2i", 0.0657, 0.2351, 0.9895], ["H", "2i", 0.098, 0.498, 0.8506], ["H", "2i", 0.1399, 0.0766, 0.6779], ["H", "2i", 0.168, 0.0199, 0.3238], ["H", "2i", 0.2328, 0.7948, 0.522], ["H", "2i", 0.2198, 0.4498, 0.5082], ["H", "2i", 0.296, 0.0462, 0.0302], ["H", "2i", 0.309, 0.716, 0.0232], ["H", "2i", 0.3969, 0.256, 0.6688], ["H", "2i", 0.4265, 0.8988, 0.7885], ["H", "2i", 0.4449, 0.7674, 0.662], ["H", "2i", 0.4946, 0.4649, 0.6264], ["H", "2i", 0.4694, 0.4453, 0.148], ["O", "2i", 0.2302, 0.6632, 0.9788], ["O", "2i", 0.4234, 0.8027, 0.1159], ["N", "2i", 0.2327, 0.1759, 0.9772]], "relaxed_in": "r²SCAN+rVV10", "starting_structure": "a measured one from the Crystallography Open Database"}, "values": {"band_gap_eV": 6.66, "gap_type": "indirect", "valence_top_at": "zone-boundary point k = (0, 0.5, 0)", "conduction_bottom_at": "zone-boundary point k = (0.5, 0, 0)", "least_direct_gap_eV": 6.73, "least_direct_gap_at": "near k = (0.14, −0.3, 0.39)", "band_gap_with_spin_orbit_eV": 6.66}, "ground_state": {"method": "r²SCAN+rVV10", "program": "dft", "energy_above_hull_meV_per_atom": 89, "band_gap_eV": 5.4, "magnetic_order": "none"}, "notes_on_the_results": {"notes": ["Spin–orbit coupling doesn't change the gap in r²SCAN on this structure, and so is taken not to change HSE06's.", "The remaining notes are on the crystal's structure and ground state.", "Its volume ends 8% smaller than in the measured structure from which it began. The calculation leaves out thermal and zero-point expansion."]}, "run_times": {"this_property": ["HSE06 single point with band energies (58 atoms, 12 k-points, bands at 7 k-points): 26 s on 16 vCPUs (AMD EPYC).", "r²SCAN single point, 2 runs (58 atoms): 7 s (24 k-points) and 17 s (96 k-points) on 16 vCPUs (AMD EPYC).", "r²SCAN single point with band energies, 2 runs (58 atoms, 24 k-points): 13 s (bands at 67 k-points) and 18 s (bands at 113 k-points) on 16 vCPUs (AMD EPYC).", "r²SCAN+SOC single point with band energies (58 atoms, 24 k-points, with a search for the band edges over many further k-points): 24 s on 16 vCPUs (Intel Xeon).", "Together these used 28 vCPU-minutes.", "Of these, the runs added for a study of the band edges with spin–orbit coupling (methods run: r²SCAN, r²SCAN+SOC) used 21 vCPU-minutes.", "A calculation may also rest on runs that weren't added for it."]}}